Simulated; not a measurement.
{"formula": "Ni21Zn2B20", "space_group": "I4/mmm", "property": "pair of antisites", "of": {"defect": "B and Ni on each other's sites", "charge": 0}, "method": {"name": "r²SCAN supercell, relaxed in a fixed cell", "program": "dft", "known_error": "It wasn't checked against measurement; in our tests larger cells changed it by up to 0.52 eV, and may change it by more where the two atoms aren't neighbours or leave their sites."}, "notes": ["Two nearby atoms of unlike elements, from among B, Ni and Zn, were exchanged in a supercell of 86 atoms that repeats every 8.7 Å, and all atoms were relaxed in the fixed cell.", "An element's sites are numbered in the order in which the structure lists them."], "values": {"energy_to_exchange_two_nearby_atoms_eV": 1.47}, "structure": {"cell": {"a": 7.139, "c": 14.147}, "sites": [["Ni", "2a", 0, 0, 0], ["Ni", "4d", 0, 0.5, 0.25], ["Ni", "4e", 0, 0, 0.3615], ["Ni", "8f", 0.25, 0.25, 0.25], ["Ni", "8j", 0.2403, 0.5, 0], ["Ni", "16n", 0, 0.2997, 0.1007], ["Zn", "4e", 0, 0, 0.1896], ["B", "8h", 0.2017, 0.2017, 0], ["B", "16m", 0.2065, 0.2065, 0.3942], ["B", "16n", 0, 0.3003, 0.3453]], "relaxed_in": "r²SCAN", "starting_structure": "a measured one from the Crystallography Open Database"}, "ground_state": {"method": "r²SCAN", "program": "dft", "energy_above_hull_meV_per_atom": 0, "magnetic_order": "none"}, "notes_on_the_results": {"notes": ["The cheapest pair that stays exchanged is B3–Ni2 (1.96 Å), whose exchange takes 1.47 eV.", "The mean distance to the atoms that were nearest to each site goes from 1.83 to 2.00 Å with Ni on B3's site (3 B) and from 1.96 to 1.85 Å with B on Ni2's site (1 Ni and 3 B, which end at 1.80 to 1.96 Å). The distances that shorten by 0.4 Å or more, to under 3.6 Å, are 2 B–Ni from 2.54 to 2.11 Å, 1 B–Ni from 2.85 to 2.35 Å, 1 Ni–Ni from 3.46 to 2.86 Å, 2 Ni–Ni from 3.91 to 3.43 Å and 2 B–Ni from 3.37 to 2.90 Å.", "A learned potential (PET-OMat) gave DFT its first guesses, and found no other low minimum by pushing the atoms around this pair, leaving aside any in which it goes back. Also relaxed: Ni4–Zn (2.66 Å), 0.75 eV higher; B3–Zn (3.88 Å), 1.52 eV higher. Part of that comparison is only on the relaxation's coarser k-points. B3–Zn (3.07 Å) doesn't count, since on relaxing one of the two atoms goes back to its own site. Further pairs were relaxed only with that potential, which puts B1–Ni1 (2.04 Å), Ni6–Zn (2.48 Å), Ni1–Zn (2.68 Å) and 23 more higher, though it can misrank them."]}, "run_times": {"this_property": ["The learned potential PET-OMat, relaxations of a supercell with an antisite pair, 2 runs (86 atoms): 46 s (1 defect position) and 96 s (29 defect positions) on 16 vCPUs (AMD EPYC).", "r²SCAN relaxation in a fixed cell, 7 runs (86 atoms, 3×3×3 k-mesh): from 80 s (5 steps) to 5.6 min (12 steps) on 16 vCPUs (Intel Xeon), summing to 19 min.", "r²SCAN single point, 10 runs: from 2.1 min (86 atoms, 3×3×3 k-mesh, spin-polarised) to 11 min (86 atoms, 192 k-points) on 16 vCPUs (Intel Xeon), summing to 41 min.", "r²SCAN single point (43 atoms, 54 k-points): 41 s on 4 vCPUs (Intel Xeon).", "Together these used 17 vCPU-hours.", "Its runs, timed or not, include those on the perfect crystal."]}}